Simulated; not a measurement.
{"formula": "Ag3Cr(PO4)2", "space_group": "C2/m", "property": "relaxed structure and formation energy", "method": {"name": "r²SCAN+U (U = 1 eV on Cr)", "program": "dft", "known_error": "On oxides and halides with a U in our tests, it missed measured formation enthalpies by 0.03 eV per atom and volumes by 1% on average. Its competing phases and elements may have used any of our builds. Put on one zero, their energies agreed within 0.13 meV per atom in nine of ten, but about one magnetic run in fifty ended in another state."}, "notes": ["A learned potential took the relaxation's first steps, and DFT finished it. No distortion of lower symmetry was looked for, except any that an order of spins or orbitals brings, so the crystal may be unstable against one.", "The hull is built from a list of measured and predicted phases of these elements, in the same method. Most of those were relaxed by a learned potential and then loosely by DFT, which in a few left the potential's cell as it was.", "The energies of the metals with a U, and of O₂, F₂ and Cl₂, each have a shift that is fitted to measured formation enthalpies.", "A label such as Ag1 counts that element's sites, in the structure's order.", "The formation energy is relative to fcc Ag, Cr's fitted energy, black P (measured enthalpies usually start from red P or else from white P, which lies higher) and O₂'s fitted energy.", "Our list of phases has no other structure of this formula, so none was compared.", "Its gap is called direct or indirect in the zone of the magnetic cell, which is twice as large as the crystal's primitive cell and folds its bands.", "In our tests on oxides, the gap in r²SCAN with a U missed measured ones by 0.5 eV on average, and was about as often too wide as too narrow.", "r²SCAN+U can choose the wrong magnetic order, or give one to a crystal that really has none."], "structure": {"cell": {"a": 8.503, "b": 5.314, "c": 7.382, "beta": 95.52}, "sites": [["Ag", "2a", 0, 0, 0], ["Ag", "4i", 0.3463, 0, 0.8354], ["Cr", "2c", 0, 0, 0.5], ["P", "4i", 0.3355, 0, 0.3034], ["O", "4i", 0.2239, 0, 0.4514], ["O", "4i", 0.2454, 0, 0.1117], ["O", "8j", 0.0549, 0.265, 0.6864]], "relaxed_in": "r²SCAN+U (U = 1 eV on Cr)", "before_relaxation": {"source": "a guess, made by putting other elements into another crystal's structure, and relaxing or resizing it with learned potentials", "space_group": "C2/m", "cell": {"a": 8.522, "b": 5.296, "c": 7.392, "beta": 96.1}, "sites": [["Ag", "2a", 0, 0, 0], ["Ag", "4i", 0.3524, 0, 0.8392], ["Cr", "2c", 0, 0, 0.5], ["P", "4i", 0.3339, 0, 0.3025], ["O", "4i", 0.2212, 0, 0.4469], ["O", "4i", 0.2452, 0, 0.1094], ["O", "8j", 0.0568, 0.265, 0.6858]]}}, "values": {"formation_energy_eV_per_atom": -1.81, "energy_above_hull_meV_per_atom": 3, "band_gap_eV": 2.15, "gap_is_direct": false, "least_direct_gap_eV": 2.24, "density_g_per_cm3": 5.66, "volume_Å3_per_atom": 11.86, "magnetic_order": "antiferromagnetic", "kind_of_order_is_decided_in_this_method": true, "net_moment_μB_per_formula_unit": 0.0, "dimensions_of_bonding": 3, "is_polar": false, "nearest_neighbours_Å": {"P–O": 1.51, "Cr–O": 1.97, "Ag–O": 2.17}, "neighbours": {"Ag1": "6 O (2 at 2.17 and 4 at 2.79 Å, the nearest two 180° apart) and 4 Ag at 3.15 Å", "Ag2": "8 O at 2.29 to 2.97 Å and 2 Ag at 3.15 Å [3 more O at 3.41 to 3.46 Å]", "Cr": "6 O (2 at 1.97 and 4 at 1.99 Å) [CrO₆ octahedron]", "P": "4 O (1 at 1.51, 1 at 1.54 and 2 at 1.56 Å)", "O1": "1 P at 1.51 Å, 1 Cr at 1.97 Å (P–O–Cr 145°) and 1 Ag at 2.92 Å", "O2": "1 P at 1.54 Å and 4 Ag (1 at 2.17, 1 at 2.29 and 2 at 2.81 Å)", "O3": "1 P at 1.56 Å, 1 Cr at 1.99 Å (P–O–Cr 134°) and 3 Ag (1 at 2.51, 1 at 2.79 and 1 at 2.97 Å)"}, "shortest_distances_of_other_pairs_Å": {"Ag–P": 2.98, "Ag–Cr": 3.66}, "lowest_mixture_of_other_formulas": [{"formula": "AgCrP2O7", "space_group": "P2_1/c", "share_of_atoms": 0.524, "formation_energy_eV_per_atom": -2.21, "structure_is_by_analogy": true}, {"formula": "Ag3PO4", "space_group": "C2/c", "share_of_atoms": 0.381, "formation_energy_eV_per_atom": -1.308, "structure_is_by_analogy": true}, {"formula": "AgCrO2", "space_group": "R-3m", "share_of_atoms": 0.095, "formation_energy_eV_per_atom": -1.653, "structure_is_from": "the Materials Project"}], "energy_above_that_mixture_meV_per_atom": 3}, "notes_on_the_results": {"notes": ["Through its 6 O, Ag1 shares faces with 2 Ag, edges with 4 Ag and 2 Cr, and corners with 6 P. Through its 8 O, Ag2 shares faces with 1 Ag and 1 Cr, edges with 4 Ag and 3 P, and corners with 6 Ag, 2 Cr and 2 P. Through its 6 O, Cr shares faces with 2 Ag, edges with 2 Ag, and corners with 4 Ag and 6 P. Through its 4 O, P shares edges with 3 Ag, and corners with 5 Ag and 3 Cr.", "The Ag₃PO₄ in the mixture lies 12 meV per atom below a measured form, which is in space group P-43n (COD 1007043).", "The relaxed crystal is itself among the listed phases, one built by analogy with a form of Ag₃InP₂O₈.", "Occupations of the d shells' natural orbitals, out of 1 for each spin, with U = 1 eV on Cr: Cr, majority 0.98 × 3, 0.28, 0.27 and minority 0.22 × 2, 0.09 × 2, 0.07."]}, "run_times": {"relaxation_and_ground_state": ["The learned potential PET-OMat, first guess at the structure, which DFT may not use (14 atoms): 9 s on 4 vCPUs (AMD EPYC).", "r²SCAN+U single point, 7 runs (14 atoms): from 10 s (63 k-points, light settings) to 16 s (63 k-points, spin-polarised, light settings) on 4 vCPUs (AMD EPYC), summing to 97 s.", "r²SCAN+U single point, 8 runs (spin-polarised): from 10 s (28 atoms, 36 k-points, light settings) to 42 s (28 atoms, 128 k-points) on 16 vCPUs (AMD EPYC), summing to 2.3 min.", "r²SCAN+U relaxation (14 atoms, 63 k-points, spin-polarised, 7 steps): 14 s on 16 vCPUs (AMD EPYC).", "r²SCAN+U single point with band energies, 3 runs (28 atoms, 128 k-points, spin-polarised): from 44 s (bands at 15 k-points) to 62 s (bands at 113 k-points) on 16 vCPUs (AMD EPYC), summing to 2.5 min.", "Together these used 88 vCPU-minutes."]}}